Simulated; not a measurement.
{"formula": "Rb3ScCl6", "space_group": "Fm-3m", "property": "relaxed structure and formation energy", "method": {"name": "r²SCAN+rVV10", "program": "dft", "known_error": "On compounds with a large volume per atom in our tests, it missed measured formation enthalpies by 0.06 eV per atom and volumes by 1.7% on average. Its competing phases and elements may have used one too. Put on one zero, their energies agreed within 0.13 meV per atom in nine of ten, but about one magnetic run in fifty ended in another state."}, "notes": ["A learned potential took the relaxation's first steps, and DFT finished it. No distortion of lower symmetry was looked for, except any that an order of spins or orbitals brings, so the crystal may be unstable against one.", "The hull is built from a list of measured and predicted phases of these elements, in the same method. Most of those were relaxed by a learned potential and then loosely by DFT, which in a few left the potential's cell as it was.", "In our tests the cohesive energies of 22 transition metals missed by 0.4 eV per atom on average, and a compound carries its elements' errors in proportion.", "A label such as Rb1 counts that element's sites, in the structure's order.", "A real form can lie above another if it is made at high pressure or temperature. DFT can also misrank two forms, as r²SCAN puts rutile above anatase, and hcp Co above bcc.", "The gap of a halide in r²SCAN+rVV10 is typically 25 to 35% too narrow, by our tests."], "caution": "Some of these results are doubtful; see the notes after them.", "structure": {"cell": {"a": 10.97}, "sites": [["Rb", "4a", 0, 0, 0], ["Rb", "8c", 0.25, 0.25, 0.25], ["Sc", "4b", 0.5, 0.5, 0.5], ["Cl", "24e", 0.2748, 0, 0]], "relaxed_in": "r²SCAN+rVV10", "before_relaxation": {"source": "a measured one from the Crystallography Open Database", "space_group": "Fm-3m", "cell": {"a": 10.687}, "sites": [["Rb", "4a", 0, 0, 0], ["Rb", "8c", 0.25, 0.25, 0.25], ["Sc", "4b", 0.5, 0.5, 0.5], ["Cl", "24e", 0.2701, 0, 0]]}}, "values": {"formation_energy_eV_per_atom": -2.38, "energy_above_hull_meV_per_atom": 77, "cohesive_energy_eV_per_atom": 3.84, "band_gap_eV": 4.61, "gap_is_direct": true, "least_direct_gap_eV": 4.61, "density_g_per_cm3": 2.59, "volume_Å3_per_atom": 33.0, "magnetic_order": "none", "dimensions_of_bonding": 3, "is_polar": false, "nearest_neighbours_Å": {"Sc–Cl": 2.47, "Rb–Cl": 3.01}, "neighbours": {"Rb1": "6 Cl at 3.01 Å [RbCl₆ octahedron]", "Rb2": "12 Cl at 3.89 Å [RbCl₁₂ cuboctahedron]", "Sc": "6 Cl at 2.47 Å [ScCl₆ octahedron]", "Cl": "1 Sc at 2.47 Å and 5 Rb (1 at 3.01 and 4 at 3.89 Å)"}, "lowest_mixture_of_other_formulas": [{"formula": "Rb2ScCl5", "space_group": "Pnma", "share_of_atoms": 0.8, "formation_energy_eV_per_atom": -2.474, "structure_is_from": "Alexandria"}, {"formula": "RbCl", "space_group": "Pm-3m", "share_of_atoms": 0.2, "formation_energy_eV_per_atom": -2.282, "structure_is_from": "the Materials Project"}], "energy_above_that_mixture_meV_per_atom": 55}, "measured": ["Measured at 293 K: a = 10.687 Å (Starobrat et al., Dalton Transactions, 2019; COD 7700433). The relaxed volume is 8.2% larger. In the measured cell, the relaxed fractional coordinates put every atom within 0.05 Å of its measured place.", "Measured: volume 30.52 Å³/atom (293 K, diffraction)."], "notes_on_the_results": {"notes": ["Its volume ends 8% larger than in the measured structure from which it began, which is beyond the usual error.", "The formation energy is relative to bcc Rb, hcp Sc (ferromagnetic in r²SCAN+rVV10, unlike the real metal; the moments lower it by about 40 meV per atom) and Cl₂ molecules.", "The crystal lies 77 meV per atom above another structure of this formula, one built by analogy with a form of K₃ScCl₆, in space group P2_1/c. That structure has a formation energy of −2.457 eV per atom and 29.5 Å³ per atom, and is listed with 40 atoms in its primitive cell. On its own mesh of k-points, that structure's gap is 4.5 eV in r²SCAN+rVV10.", "The RbCl in the mixture lies 5 meV per atom below its usual form, which is in space group Fm-3m (COD 9009736).", "The relaxed crystal is itself among the listed phases, one from the Materials Project, and the Materials Project or the COD lists a sample in its space group.", "No moments survive from a start with parallel spins.", "The band gap is direct, at X. The valence bands are as high at Γ, to within 0.01 eV."]}, "run_times": {"relaxation_and_ground_state": ["r²SCAN+rVV10 single point, 2 runs (10 atoms): 6 s (5×5×5 k-mesh) and 12 s (3×3×3 k-mesh, spin-polarised) on 4 vCPUs (AMD EPYC).", "r²SCAN+rVV10 relaxation (10 atoms, 3×3×3 k-mesh, 5 steps): 10 s on 4 vCPUs (AMD EPYC).", "r²SCAN+rVV10 single point with band energies, 2 runs (10 atoms, 3×3×3 k-mesh): 7 s (bands at 6 k-points) and 8 s (bands at 21 k-points) on 4 vCPUs (AMD EPYC).", "Together these used 2.9 vCPU-minutes."]}}